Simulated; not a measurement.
{"formula": "LiTlNbCl6", "space_group": "P-31c", "property": "band gap", "method": {"name": "HSE06, without phonons or spin–orbit coupling", "program": "dft", "known_error": "In our one test on a magnet of a 4d or 5d metal HSE06's gap was about 2 eV wider than the measured one, and in 44 magnetic insulators of 3d metals it missed by 0.7 eV on average."}, "notes": ["Spin–orbit coupling, which is left out, may narrow this gap.", "In our tests on 202 insulators with thallium, it took 0.15 eV off the gap in the median, and up to 1.0.", "An atomic sphere holds only a third to three quarters of a 4d or 5d ion's spin.", "The remaining notes are on the crystal's structure and ground state.", "r²SCAN+rVV10 can choose the wrong magnetic order, or give one to a crystal that really has none."], "caution": "The crystal's structure or ground state is in some doubt; see the notes after the results.", "values": {"band_gap_eV": 1.49, "gap_type": "direct", "valence_top_at": "M", "conduction_bottom_at": "M", "least_direct_gap_eV": 1.49, "band_gap_with_spin_orbit_eV": null, "sizes_of_the_largest_moments_within_atomic_spheres_μB": {"Nb": 0.65}}, "structure": {"cell": {"a": 6.508, "c": 13.27}, "sites": [["Li", "2c", "1/3", "2/3", 0.25], ["Tl", "2b", 0, 0, 0], ["Nb", "2d", "2/3", "1/3", 0.25], ["Cl", "12i", 0.0113, 0.3848, 0.6443]], "relaxed_in": "r²SCAN+rVV10", "starting_structure": "a calculated one from the Alexandria database"}, "ground_state": {"method": "r²SCAN+rVV10", "program": "dft", "energy_above_hull_meV_per_atom": 51, "band_gap_eV": 0.34, "band_gap_with_spin_orbit_eV": 0.32, "magnetic_order": "ferromagnetic", "kind_of_order_is_decided_in_this_method": false}, "notes_on_the_results": {"notes": ["Both edges belong to the majority spin.", "HSE06 with spin–orbit coupling isn't set up here for magnets. The change that the coupling makes in r²SCAN+rVV10 would leave a gap of 1.47 eV, but what it does to this partly filled shell there needn't hold in HSE06.", "The remaining notes are on the crystal's structure and ground state.", "The magnetic order is undecided, since the lowest states are too close to rank with confidence.", "The gap depends on the order: in r²SCAN+rVV10 and on the same k-points, another state, with opposed spins and no net moment, has a gap that is 0.10 eV wider."]}, "run_times": {"this_property": ["HSE06 single point (18 atoms, 32 k-points, spin-polarised): 51 s on 16 vCPUs (Intel Xeon)."]}}